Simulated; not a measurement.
{"formula": "Ca3Ti2Si3O12", "space_group": "Ia-3d", "property": "altermagnetism and spin splitting", "method": {"name": "r²SCAN+U (U = 1.4 eV on Ti)", "program": "dft", "known_error": "Its classing of a given order agreed with a second analysis for all 137 antiferromagnets in our tests, and r²SCAN overstated the largest splitting by 40% in the one metal that we set against photoemission (Yang et al., arXiv:2405.12575)."}, "notes": ["These values belong to the calculated collinear order, which may well not be the real one, and another order would have others.", "In the calculated order, spins are opposed in all of the Ti–Ti pairs at 5.27 Å and in none at 6.08 Å. The real crystal's pattern can be another.", "The splittings leave out spin–orbit coupling, and are between each band and the same band of the other spin at its k-point. A mean splitting is over a mesh of 251 k-points that is skewed to keep off the planes where symmetry allows no splitting. Bands are paired in order of energy, which understates a splitting where they cross.", "The remaining notes are on the crystal's structure and ground state.", "r²SCAN+U can choose the wrong magnetic order, or give one to a crystal that really has none.", "A U can give moments to a compound with one d electron that really has none, as it does the metal SrVO₃, and VO₂, whose ions really pair."], "caution": "The crystal's structure or ground state is in some doubt; see the notes after the results.", "values": {"is_altermagnet": true, "largest_spin_moment_within_a_sphere_μB": 0.72, "wave_type": "i", "mean_splitting_in_the_top_1_eV_of_filled_states_eV": 0.0, "mean_splitting_in_the_bottom_1_eV_of_empty_states_eV": 0.0, "largest_splitting_in_those_filled_states_eV": 0.0, "is_clearly_below_other_sorts_of_order": false, "best_other_order_less_best_altermagnet_meV_per_magnetic_atom": 0.5}, "structure": {"cell": {"a": 12.166}, "sites": [["Ca", "24c", 0.125, 0, 0.25], ["Ti", "16a", 0, 0, 0], ["Si", "24d", 0.375, 0, 0.25], ["O", "96h", 0.0403, 0.0485, 0.6567]], "relaxed_in": "r²SCAN+U (U = 1.4 eV on Ti)", "starting_structure": "a calculated one from the Materials Project"}, "ground_state": {"method": "r²SCAN+U", "program": "dft", "energy_above_hull_meV_per_atom": 0, "magnetic_order": "antiferromagnetic", "kind_of_order_is_decided_in_this_method": false}, "notes_on_the_results": {"notes": ["It is an altermagnet, of i-wave type. No translation or inversion takes one spin's atoms to the other's, but a fourfold screw rotation does. So the two spins' bands are split, with a sign that changes across six surfaces through Γ. Of the orders that were searched, the best that isn't an altermagnet lies within 0.5 meV per Ti of it, which is too close to rank. An order that alternates from cell to cell is no altermagnet. For each of the 2 distinct ways to double the cell, the one that is most like this order was also run, with no atom moved from this order's own relaxed structure. The lowest of those, which alternates across the (110) planes, lies within 0.5 meV per Ti of it, which is too close to rank. The energy that is given for the best other order counts the lowest of the doubled cells too.", "The remaining notes are on the crystal's structure and ground state.", "The magnetic order is undecided, since the lowest states are too close to rank with confidence.", "The gap depends on the order: in r²SCAN+U and on the same k-points, another state, with a net moment of 0.5 μB per formula unit, has a gap that is 0.06 eV narrower."]}, "run_times": {"this_property": ["r²SCAN+U single point with band energies (80 atoms, 4×4×4 k-mesh, bands at 125 k-points, spin-polarised): 8.2 min on 16 vCPUs (Intel Xeon).", "r²SCAN+U single point, 3 runs (spin-polarised): from 21 s (80 atoms, 32 k-points) to 7.0 min (160 atoms, 16 k-points) on 16 vCPUs, summing to 8.5 min.", "Together these used 4.5 vCPU-hours."]}}